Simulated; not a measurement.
{"formula": "Bi2InO6", "space_group": "P321", "property": "optical response and colour of a metal", "method": {"name": "r²SCAN", "program": "dft", "known_error": "In our tests on 21 metals, its reflectance near 633 nm missed the measured one by 4 percentage points in the median, but by 19 to 28 in copper, TiN and AuAl₂, and in an earlier test by 38 in VN."}, "notes": ["The spectrum is that of independent particles, without local fields or spin–orbit coupling. The free electrons' damping isn't calculated, but taken as 0.1 eV. The transitions between bands are smeared by 0.1 eV, and their lifetimes, which would smooth peaks and dips, are left out.", "A reflectance is a flat surface's at normal incidence, and the colour is that of its mirror reflection in daylight. They and ε are means over polarisations. The film is free-standing and has that mean ε, and the sunlight is AM1.5G. The sphere is far smaller than the wavelength, and a value for a range is a mean over photon energy. The dip is the lowest clear local minimum from 390 to 750 nm, and its place is only rough.", "The lowest plasmon is taken as the first energy at which ε₁ rises through zero with an ε₂ under 2, or under 5 if that zero is sharp. The strongest peak of energy loss can lie far higher."], "caution": "The crystal's structure or ground state is in some doubt; see the notes after the results.", "structure": {"cell": {"a": 9.392, "c": 4.856}, "sites": [["Bi", "3e", 0.362, 0, 0], ["Bi", "3f", 0.6967, 0, 0.5], ["In", "1a", 0, 0, 0], ["In", "2d", "1/3", "2/3", 0.4969], ["O", "6g", 0.0994, 0.2225, 0.2365], ["O", "6g", 0.1095, 0.5791, 0.265], ["O", "6g", 0.2181, 0.4402, 0.7293]], "relaxed_in": "r²SCAN", "starting_structure": "a calculated one from the Alexandria database"}, "values": {"unscreened_plasma_energy_of_free_electrons_eV": 2.34, "least_unscreened_plasma_energy_over_polarisations_eV": 1.97, "polarisation_of_plasmon_and_onset": "along c", "lowest_plasmon_eV": 1.18, "interband_onset_eV": null, "width_of_clear_window_above_plasmon_eV": 0.23, "reflectance_percent": {"450 nm": 19, "550 nm": 15, "633 nm": 23, "650 nm": 24}, "permittivity_at_633_nm": {"ε1": 3.6, "ε2": 4.9}, "dip_in_reflectance": {"wavelength_nm": 540, "reflectance_percent": 15}, "interband_ε2": {"0.5 eV": 1.4, "0.75 eV": 0.17, "1 eV": 0.08, "1.25 eV": 0.32, "1.5 eV": 1.7, "2 eV": 4.5, "3 eV": 3.6, "5 eV": 3.4}, "colour_CIELAB": {"L*": 48, "a*": 11, "b*": -4, "C*": 12}, "sunlight_absorbed_by_an_opaque_piece_percent": 74, "daylight_through_a_10_nm_film_percent": 72, "width_of_hyperbolic_range_eV": 0.17, "absorption_of_a_small_sphere_in_water_um2_per_um3": {"400 to 700 nm": 12, "700 to 1350 nm": 7.6}, "mean_interband_ε2_from_800_to_2500_nm": 0.5}, "ground_state": {"method": "r²SCAN", "program": "dft", "energy_above_hull_meV_per_atom": 70, "magnetic_order": "none"}, "notes_on_the_results": {"notes": ["The free electrons' plasma energy is 2.34 eV (2.0 across c and 2.9 along c). The plasmon is given for light polarised along c, where the crystal conducts best. With the transitions between bands, the lowest plasmon lies at 1.18 eV, where that polarisation's ε₁ rises through zero and ε₂, with the free electrons' part, is 0.77. By axis, the lowest plasmons are: 0.91 eV across c and 1.18 eV along c.", "Up to 8 eV, the mean ε₂ of the transitions between bands has local peaks of 5.0 at 1.9 eV, 3.6 at 3.0 eV and 4.0 at 5.2 eV. For light polarised along c, the ε₂ of the transitions between bands is already over 1 at 0.3 eV, the lowest energy that is looked at, so no onset is given. But it falls under 1 higher up. Counting only energies below 5 eV, it stays there longest from 0.56 eV, and that stretch ends at 1.41 eV. It stays under 1 from the plasmon up to 1.41 eV, which is a clear window of 0.23 eV.", "At 633 nm, depending on the polarisation, it reflects 25% across c and 19% along c, a contrast of 6 points.", "Between 0.5 and 5 eV, a small sphere of it in water absorbs with its most prominent peak at 0.76 eV, where its cross-section for each volume is 55 μm² per μm³ and ε is −3.6 + 1.0i for the polarisation that absorbs most. The sphere's plasmon needs ε₁ near −3.5 and a small ε₂.", "From 0.95 eV to 1.12 eV the crystal is hyperbolic: ε₁ is negative for one polarisation and positive for another, and in both larger in size than ε₂. The loss matters least at 1.00 eV, where ε is 1.4 + 0.45i across c and −3.2 + 0.99i along c. Its lower end is set by the positive ε₁, and just beyond it ε is 0.47 + 0.52i across c. Its upper end is set by the negative ε₁, and just beyond it ε is −0.75 + 0.79i along c.", "The remaining notes are on the crystal's structure and ground state.", "By the formula's charges, its Bi has a partly filled s shell, so in the real crystal those ions may split into two valences and open a gap. In our tests BaBiO₃, SrBiO₃ and BiO₂ were metals with one Bi site, but had gaps in lower forms with two."]}, "run_times": {"this_property": ["r²SCAN single point with independent-particle optics (27 atoms, 243 k-points, 235 bands, k·p interpolation between the k-points): 89 s on 16 vCPUs (AMD EPYC)."]}}